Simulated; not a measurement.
{"formula": "YAlO3", "space_group": "Pmc2_1", "property": "Pockels effect", "method": {"name": "r²SCAN perturbation theory for χ⁽²⁾, the Raman tensors, the Born charges and the vibrations at Γ, in a clamped cell at 0 K and at low optical frequency", "program": "The DFT code for χ⁽²⁾, the Raman tensors and the refractive indices for the vibrations, the Born charges and the clamped permittivity for the crystal's structure, with our own scripts for combining those by Veithen, Gonze and Ghosez's formula", "known_error": "In our tests on ten bulk crystals with gaps over 1.5 eV in r²SCAN, a main entry was typically 16% from the measured one and 0.6 to 1.3 times it, but three or four times off against films of AlN and GaN, and other entries were rougher."}, "notes": ["r is in Voigt's notation, with x, y and z along a, b and c. Symmetry gives the entries that aren't listed, and all change sign in the inverted crystal.", "Each largest value is over all polarisations of the light and directions of the field. The field's sense, which isn't given, is the one that makes r positive, and its parts' signs follow that.", "A field E changes the refractive index n by −n³rE/2.", "The remaining notes are on the crystal's structure and ground state.", "The gap in r²SCAN is typically 20 to 30% too narrow, by our tests."], "caution": "The crystal's structure or ground state is in some doubt; see the notes after the results.", "values": {"largest_r_pm_per_V": 2.22, "largest_n3r_pm_per_V": 16.1, "largest_n3r_over_the_permittivity_along_the_field_pm_per_V": 1.04, "of_the_largest_r": {"light_polarised": "along c", "field": "along c", "electrons_part_pm_per_V": -0.24, "ions_part_pm_per_V": 2.46, "clamped_permittivity_along_the_field": 15.5, "vibrations_that_give_most": [{"frequency_cm-1": 250, "part_pm_per_V": 0.91, "kinetic_energy": "48% on O, 34% on Y and 18% on Al"}, {"frequency_cm-1": 143, "part_pm_per_V": 0.5, "kinetic_energy": "75% on Y, 13% on Al and 12% on O"}, {"frequency_cm-1": 367, "part_pm_per_V": 0.39, "kinetic_energy": "58% on O and 36% on Al"}]}, "r_pm_per_V": {"r33": 2.22, "r23": 1.45, "r13": 1.29, "r51": 0.88, "r42": 0.32}, "electrons_parts_pm_per_V": {"r33": -0.24, "r23": 0.0, "r13": 0.16, "r51": 0.17, "r42": 0.0}, "ions_parts_pm_per_V": {"r33": 2.46, "r23": 1.45, "r13": 1.13, "r51": 0.71, "r42": 0.32}, "refractive_indices_for_light_polarised": {"along a": 1.95, "along b": 1.904, "along c": 1.934}}, "measured": ["Measured on YAlO3 (Pnma): refractive index 1.95 (298 K, Ce-activated).", "Measured on YAlO3 (perovskite): refractive index 1.94 (emission peak 347 nm).", "Measured on YAlO3 (Pnma): refractive index 1.95.", "Measured on YAlO3 (Pnma): refractive index 1.95 (single crystal, at 370 nm, Ce-activated).", "Measured on YAlO3 (orthorhombic, Pnma): refractive index 1.938 (single crystal, at 589 nm, birefringent).", "Measured on YAlO3 (Pnma): refractive index 1.97 (mean index)."], "structure": {"cell": {"a": 3.47, "b": 5.696, "c": 5.535}, "sites": [["Y", "2a", 0, 0.1615, 0], ["Al", "2b", 0.5, 0.3126, 0.4565], ["O", "2a", 0, 0.2378, 0.4056], ["O", "2b", 0.5, 0.0852, 0.7089], ["O", "2b", 0.5, 0.4131, 0.1129]], "relaxed_in": "r²SCAN", "starting_structure": "a calculated one from the Alexandria database"}, "ground_state": {"method": "r²SCAN", "program": "dft", "energy_above_hull_meV_per_atom": 79, "magnetic_order": "none"}, "notes_on_the_results": {"notes": ["The electrons' response keeps r²SCAN's own gap, which is about 5.0 eV on its k-mesh, though a mesh can miss the band edges. The cell is clamped, as above its acoustic resonances, so the part that a piezoelectric strain adds is left out.", "The product n³r is largest for about the same light and field as r.", "The ratio of n³r to the clamped permittivity along the field is largest for about the same light and field as r.", "The structure was relaxed with older ones. The vibrations and the Born charges have the older ones too.", "The remaining notes are on the crystal's structure and ground state.", "The crystal lies 79 meV per atom above another structure of this formula, one from the Materials Project in space group Pnma."]}, "run_times": {"this_property": ["r²SCAN DFPT Γ-point phonons, permittivity and Born charges with their ground state (10 atoms, 90 k-points, further k-points of its own for the field's response): 17 s on 16 vCPUs (Intel Xeon).", "r²SCAN DFPT Raman tensors and χ⁽²⁾ with their ground state (10 atoms, 45 k-points, further k-points of its own for the field's response): 32 s on 16 vCPUs (Intel Xeon).", "Together these used 13 vCPU-minutes."]}}